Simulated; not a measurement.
{"series": "The residual resistivity of FeSi2 (α phase, with no vacancies) as it loses its order", "what_changes": "the long-range chemical order, and lastly the lattice", "about": "These values are gathered from the members' own records, and the series may have further members that aren't given here. A pair of members is compared in the methods that have both. The methods disagree on it if two put it in opposite orders, each by more than any stated margin, and it's otherwise too close to tell if one is within that margin. Signs are counted likewise. A percentage is null where the mean size is within the margin. Agreement between methods doesn't show that they're right.", "quantities": [{"quantity": "the residual resistivity, in µΩ·cm", "methods_and_checks": [{"for": ["an order of 0.74"], "about": "The Kubo–Greenwood formula on plane-wave DFT in VASP, with our own extrapolation from an added scattering rate η to none, in three random supercells of about 200 sites, with their atoms at rest after relaxations by a learned potential and then PBEsol. The cells' scatter leaves a value unsure by several per cent or more, in all the methods alike, so close members' order is unsure. We didn't calculate whether a crystal would hold so much disorder. We compared about 680 of our results with about 3 defects for each 100 sites, in PBEsol, with the dilute limit by another method and program, which they needn't match exactly. In hosts with ample carriers, about 530 defects with no spin gave a median of 0.99 times that limit, with four fifths between 0.78 and 1.22 times, and all between 0.3 and 2.5. Another 70 weak scatterers, whose limit is under 5 µΩ·cm, gave 0.8 to 2.3 times, and 34 that were run with spin 0.2 to 1.9. In semimetals and other hosts with few carriers, 46 gave 0.1 to 3.3 times. That leaves out the cases that we call unresolved and ten whose guests lay in another place, and no larger amount was compared. The functionals share these errors, so their spread is no bound on them. This method narrowly passed its lab check on crystals. r²SCAN (or PBEsol, for three with moments) was off by a factor of 1.32 on average, where our limit for passing is 1.35, against the measured residual resistivities of 21 crystals with 2 to 26% of vacancies or solutes. It gave 0.6 to 1.3 times the measured value, but 3.5 times for one nitride whose perfect crystal is unstable. It put in the right order all ten pairs that differ only in amount, and whose measured values differ by over 20%. None had interstitials or exchanged atoms, and none was of NiAl, TiN, Ru, Mo, Rh or Ir."}, {"for": ["amorphous"], "about": "The Kubo–Greenwood formula on plane-wave DFT in VASP, with our own extrapolation from an added scattering rate η to none, in three glasses of about 140 atoms that a learned potential quenched, with their atoms at rest after relaxations by a learned potential and then PBEsol. The cells' scatter leaves a value unsure by several per cent or more, in all the methods alike, so close members' order is unsure. We haven't tested the size of the glass's cell, or the speed of its quench. This method missed its lab check on glasses. r²SCAN (or PBEsol, for one with moments) was off by a factor of 1.5 on average, where our limit for passing is 1.35, against the measured resistivities of 14 amorphous alloys of transition metals with Si, Al or N. It was too low for 12 of them, and sevenfold too low for the richest in Si. It also put two of Ti with Si in the wrong order, among three pairs that differ only in composition. All were of two elements, only one had N, and none had Cu, Ru, Rh, Ir, B, C, O or two transition metals."}], "members": [{"member": "an order of 0.74", "note": "Its moments began parallel, and its electrons' spins never flip. Unaligned moments or spin–orbit coupling could raise the value. r²SCAN tends to overestimate metals' moments. Above about 300 µΩ·cm, localisation and the functionals' too small gaps matter, so the true value may be far higher. The perfect crystal should give zero, but gives 33 µΩ·cm in PBEsol and 38 µΩ·cm in LDA, as the fit can take low transitions between a crystal's own bands for scattering. This value may be too high by about as much. The perfect crystal has few or slow carriers, which so few k-points sample poorly, so with few or weak defects the value may be off severalfold. A relaxation stopped early, with forces of up to 0.15 eV/Å and pressures of up to 0.2 GPa.", "PBEsol": 339.0, "r²SCAN": 381.0, "LDA": 330.0}, {"member": "amorphous", "note": "In r²SCAN the cells have so few levels near the Fermi level, in one spin, that the extrapolation is doubtful. Its moments began parallel, and its electrons' spins never flip. Unaligned moments or spin–orbit coupling could raise the value. r²SCAN tends to overestimate metals' moments. Above about 300 µΩ·cm, localisation and the functionals' too small gaps matter, so the true value may be far higher. It may even be an insulator, for which this method gives a finite value too. In our lab check, glasses with 65% of Si or more came out too low, by up to sevenfold. The methods differ by over 30%. ", "PBEsol": 780.0, "r²SCAN": 1100.0, "LDA": 744.0}], "agreement": {"margin": 2.0, "all methods": {"on_each_member's_sign": {"agree": 2, "disagree": 0}, "on_each_pair's_order": {"agree": 1, "disagree": 0}}, "r²SCAN against PBEsol": {"on_each_member's_sign": {"agree": 2, "disagree": 0}, "on_each_pair's_order": {"agree": 1, "disagree": 0}, "mean_difference": 181.0, "mean_absolute_difference_as_percent_of_the_mean_size": 32.4, "mean_absolute_difference_in_changes_between_members_as_percent_of_their_mean_size": 63.0}, "LDA against PBEsol": {"on_each_member's_sign": {"agree": 2, "disagree": 0}, "on_each_pair's_order": {"agree": 1, "disagree": 0}, "mean_difference": -22.5, "mean_absolute_difference_as_percent_of_the_mean_size": 4.0, "mean_absolute_difference_in_changes_between_members_as_percent_of_their_mean_size": 6.1}}}]}